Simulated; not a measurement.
{"formula": "TeSe", "space_group": "P1", "property": "point defect", "of": {"defect": "As on Se's site", "site": ["Se", "1a", 0.7339, 0.7725, 0.8357]}, "method": {"name": "r²SCAN+rVV10 supercell at one k-point, searched from several starting structures in PBEsol, corrected for its size, and set against HSE06's band edges", "program": "VASP 6.6.1, with our DFT code for the band edges and the permittivity, and pydefect 0.10.1 for the correction", "known_error": "Twenty-four acceptors' levels were 0.26 eV from measured ones on average, and mostly too deep; formation energies were 0.5 eV off for Schottky and Frenkel pairs, nearly all in halides, and a like calculation of neutral oxygen vacancies was 0.8 eV off."}, "notes": ["Charges from +3 to −1 were calculated, in a supercell of 48 atoms whose images lie 11.5 Å apart. There, at one mean-value k-point, away from Γ, VASP relaxed 17 defect structures with PBEsol, and then, with r²SCAN+rVV10, the best at each charge that the defect held. A relaxation stops, often at its first step in the second functional, once it is predicted to gain under 4 meV more in the first or 8 meV in the second, and that gain is counted. One that runs out of steps may have up to 50 meV left. The size correction (after Kumagai and Oba) uses a static permittivity of 19 to 31 by axis. Of three sites it is on the one that is lowest at a charge of −1, by 0.10 and 0.13 eV in PBEsol. Its other charges were started only there, and on another site its levels may differ.", "The remaining notes are on the crystal's structure and ground state.", "Without spin–orbit coupling, a narrow gap in r²SCAN+rVV10 of a compound of Sb, Te, Hg or Tl can be too wide as well as too narrow.", "With spin–orbit coupling a gap in r²SCAN+rVV10 is usually too narrow, so it needn't be nearer the real one than the gap without."], "caution": "Some of these results are doubtful; see the notes after them.", "structure": {"cell": {"a": 4.314, "b": 4.361, "c": 10.986, "alpha": 89.07, "beta": 89.46, "gamma": 61.12}, "sites": [["Te", "1a", 0, 0, 0], ["Te", "1a", 0.0043, 0.9924, 0.5149], ["Te", "1a", 0.7362, 0.7229, 0.336], ["Se", "1a", 0.5047, 0.2229, 0.1666], ["Se", "1a", 0.504, 0.23, 0.6816], ["Se", "1a", 0.7339, 0.7725, 0.8357]], "relaxed_in": "r²SCAN+rVV10", "starting_structure": "a calculated one from the Materials Project"}, "values": {"host_band_gap_eV": 1.02, "stable_charges": [1, -1], "further_charges_may_be_stable": true, "transition_levels": [{"charges": "+1/-1", "above_valence_band_eV": 0.07, "below_conduction_band_eV": 0.94}], "formation_energy_with_fermi_level_at_valence_band_top_eV": {"+2": 1.12, "+1": 0.76, "-1": 0.9}, "formation_energy_with_fermi_level_in_mid_gap_eV": 0.39, "growth_for_these_energies": {"favours_the_defect": "most", "chemical_potentials_from_elements_at_0_K_eV": {"As": -0.33, "Se": -0.01}, "in_equilibrium_with": ["solid Te₂Se from our own calculations", "solid TeSe₂ from the Materials Project", "solid As₂Se₃ from the Materials Project"]}}, "ground_state": {"method": "r²SCAN+rVV10", "program": "our DFT code", "energy_above_hull_meV_per_atom": 2, "magnetic_order": "none"}, "notes_on_the_results": {"notes": ["Aligned by the mean electrostatic potential, HSE06's valence-band top lies 0.19 eV below r²SCAN+rVV10's, and its conduction-band bottom 0.20 eV above r²SCAN+rVV10's, whose gap is 0.63 eV with the supercell's settings. These values leave out spin–orbit coupling, which narrows the ground state's gap by 0.14 eV. Unless it is said below, a deep level stays put while those edges move, so its depth changes by that edge's shift.", "The level (+1/−1) takes more than one electron at once, but there the charge 0 lies 0.07 eV higher by a hydrogen-like estimate, so near that a negative U isn't shown.", "At a charge of −1, it has 1 Se at 2.43 Å and 2 Te at 2.67 to 2.86 Å, where Se had 1 Se at 2.42 Å and 1 Te at 2.60 Å. At a charge of +1, it has 2 Se at 2.48 Å and 1 Te at 2.71 Å, where Se had 1 Se at 2.42 Å and 1 Te at 2.60 Å, and lies 0.3 Å off the site, and one Se atom has moved 0.8 Å towards the defect's site.", "At a charge of +3 it or the atoms near it can rearrange, but the best such structure that was found misses being stable by 0.71 eV where it comes nearest: it has 2 Se at 2.47 Å and 1 Te at 2.88 Å, where Se had 1 Se at 2.42 Å and 1 Te at 2.60 Å, and lies 0.5 Å off the site, and 2 Se atoms have moved 0.6 to 0.7 Å towards the defect's site.", "These energies put the crystal 2 meV per atom above its competing phases of other formulas, which is within the functional's error, so it is taken as level with them, which narrows the chemical potentials' range or fixes them.", "These numbers aren't settled, and are only for information. With the Fermi level at the valence-band top, the formation energy came out at 1.47 eV at a charge of +3.", "With the Fermi level less than 0.11 eV below the conduction-band bottom its energy is below zero, so it would form until it had pushed the Fermi level back.", "At a charge of +2, where it isn't stable, the last carriers may be the band's own, which only so small a cell holds near the defect. The level (+1/−1) lies so near the valence-band top that the charge +1 may not be stable. Only the nearest neighbours are listed, so longer bonds may be left out."]}, "run_times": {"this_property": ["Our DFT code, r²SCAN single point, 2 runs (6 atoms): 10 s (50 k-points) and 26 s (252 k-points) on 4 vCPUs (Intel Xeon).", "Our DFT code, r²SCAN single point with band energies, 5 runs (6 atoms): from 14 s (140 k-points, bands at 15 k-points) to 56 s (140 k-points, bands at 370 k-points) on 4 vCPUs, summing to 2.3 min.", "Our DFT code, r²SCAN single point with band energies (6 atoms, 140 k-points, bands at 15 k-points): 5 s on 16 vCPUs (AMD EPYC).", "Our DFT code, HSE06 single point with band energies (6 atoms, 96 k-points, bands at 7 k-points): 4.0 min on 16 vCPUs (AMD EPYC).", "Our DFT code, r²SCAN DFPT Γ-point phonons, permittivity and Born charges with their ground state (6 atoms, 252 k-points, further k-points of its own for the field's response): 3.2 min on 16 vCPUs (AMD EPYC).", "pydefect, finite-size charge corrections, 18 runs: 2 to 3 s each on 4 vCPUs (AMD EPYC), summing to 47 s.", "Its runs, timed or not, include those on the perfect crystal, and any on an element, but not those behind its hull of competing phases."]}}